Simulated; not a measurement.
{"formula": "Y2WO6", "space_group": "P2_12_12_1", "property": "electric field gradients and quadrupole couplings", "method": {"name": "r²SCAN", "program": "dft", "known_error": "In our tests on 74 crystals, 83 quadrupole couplings of various elements lay typically 10% from the measured ones, and within 25% four times in five, though small ones can be far off."}, "notes": ["The gradients are for atoms at rest. Vzz is the tensor's principal value of largest size. A coupling is the size of eQVzz/h, for the isotope's tabulated quadrupole moment Q (Stone, IAEA, INDC(NDS)-0833, 2021). A site's number counts its element's sites in the structure's order.", "Spin–orbit coupling is left out, which can move the gradients at and beside W. In our tests it moved some heavy elements' by next to nothing, and Bi's in Bi₂Se₃ by over half.", "We haven't compared a gradient at W1 and W2 with measurement, so the known error doesn't cover it.", "The remaining notes are on the crystal's structure and ground state.", "A real form can lie above another if it is made at high pressure or temperature. DFT can also misrank two forms, as r²SCAN puts rutile above anatase, and hcp Co above bcc.", "In a wide-gap oxide of Ti, V, Nb, Ta, Mo or W, the gap in r²SCAN is typically 0 to 15% below the measured edge of absorption, by our tests."], "caution": "Some of these results are doubtful; see the notes after them.", "values": {"sites": {"Y1": {"Vzz_1e21_V_per_m2": 6.56, "asymmetry": 0.22}, "Y2": {"Vzz_1e21_V_per_m2": -6.78, "asymmetry": 0.96}, "Y3": {"Vzz_1e21_V_per_m2": 3.57, "asymmetry": 0.55}, "Y4": {"Vzz_1e21_V_per_m2": 3.31, "asymmetry": 0.46}, "W1": {"Vzz_1e21_V_per_m2": -16.2, "asymmetry": 0.66}, "W2": {"Vzz_1e21_V_per_m2": 15.6, "asymmetry": 0.66}, "O1": {"Vzz_1e21_V_per_m2": -2.65, "asymmetry": 0.04, "Vzz_axis": "at 78° to its shortest bond (to W)", "isotope": "17O", "quadrupole_coupling_size_MHz": 1.64, "highest_NQR_line_MHz": 0.491}, "O2": {"Vzz_1e21_V_per_m2": -1.88, "asymmetry": 0.34, "Vzz_axis": "at 34° to its shortest bond (to W)", "isotope": "17O", "quadrupole_coupling_size_MHz": 1.17, "highest_NQR_line_MHz": 0.342}, "O3": {"Vzz_1e21_V_per_m2": -1.24, "asymmetry": 0.37, "Vzz_axis": "at 71° to its shortest bond (to W)", "isotope": "17O", "quadrupole_coupling_size_MHz": 0.767, "highest_NQR_line_MHz": 0.224}, "O4": {"Vzz_1e21_V_per_m2": -3.73, "asymmetry": 0.25, "Vzz_axis": "at 89° to its shortest bond (to W)", "isotope": "17O", "quadrupole_coupling_size_MHz": 2.31, "highest_NQR_line_MHz": 0.685}, "O5": {"Vzz_1e21_V_per_m2": -3.82, "asymmetry": 0.74, "Vzz_axis": "at 86° to its shortest bond (to W)", "isotope": "17O", "quadrupole_coupling_size_MHz": 2.36, "highest_NQR_line_MHz": 0.652}, "O6": {"Vzz_1e21_V_per_m2": 2.22, "asymmetry": 0.42, "Vzz_axis": "at 22° to its shortest bond (to W)", "isotope": "17O", "quadrupole_coupling_size_MHz": 1.38, "highest_NQR_line_MHz": 0.4}, "O7": {"Vzz_1e21_V_per_m2": -2.28, "asymmetry": 0.81, "Vzz_axis": "at 77° to its shortest bond (to W)", "isotope": "17O", "quadrupole_coupling_size_MHz": 1.41, "highest_NQR_line_MHz": 0.385}, "O8": {"Vzz_1e21_V_per_m2": 2.11, "asymmetry": 0.91, "Vzz_axis": "at 32° to its shortest bond (to W)", "isotope": "17O", "quadrupole_coupling_size_MHz": 1.3, "highest_NQR_line_MHz": 0.35}, "O9": {"Vzz_1e21_V_per_m2": -2.45, "asymmetry": 0.09, "Vzz_axis": "at 66° to its shortest bond (to W)", "isotope": "17O", "quadrupole_coupling_size_MHz": 1.51, "highest_NQR_line_MHz": 0.454}, "O10": {"Vzz_1e21_V_per_m2": 3.02, "asymmetry": 0.33, "Vzz_axis": "at 18° to its shortest bond (to W)", "isotope": "17O", "quadrupole_coupling_size_MHz": 1.87, "highest_NQR_line_MHz": 0.549}, "O11": {"Vzz_1e21_V_per_m2": -2.52, "asymmetry": 0.79, "Vzz_axis": "at 86° to its shortest bond (to W)", "isotope": "17O", "quadrupole_coupling_size_MHz": 1.56, "highest_NQR_line_MHz": 0.428}, "O12": {"Vzz_1e21_V_per_m2": 3.1, "asymmetry": 0.22, "Vzz_axis": "at 16° to its shortest bond (to W)", "isotope": "17O", "quadrupole_coupling_size_MHz": 1.92, "highest_NQR_line_MHz": 0.569}}}, "structure": {"cell": {"a": 5.231, "b": 8.58, "c": 20.807}, "sites": [["Y", "4a", 0.0082, 0.2478, 0.3006], ["Y", "4a", 0.0427, 0.0859, 0.0652], ["Y", "4a", -0.0399, 0.2448, 0.568], ["Y", "4a", 0.0887, 0.1042, 0.8346], ["W", "4a", 0.0142, 0.4773, 0.811], ["W", "4a", 0.0675, 0.4813, 0.0569], ["O", "4a", 0.1023, 0.817, 0.4014], ["O", "4a", 0.1226, 0.8267, 0.633], ["O", "4a", 0.1791, 0.6218, 0.753], ["O", "4a", 0.2861, 0.6207, 0.0025], ["O", "4a", 0.1785, 0.1091, 0.3804], ["O", "4a", 0.2722, 0.5545, 0.8711], ["O", "4a", 0.2262, 0.3181, 0.7784], ["O", "4a", 0.2544, 0.9717, 0.7503], ["O", "4a", 0.2405, 0.3249, 0.016], ["O", "4a", 0.1851, 0.0457, 0.502], ["O", "4a", 0.208, 0.1263, 0.6407], ["O", "4a", 0.2928, 0.5482, 0.1212]], "relaxed_in": "r²SCAN", "starting_structure": "a calculated one from the Alexandria database"}, "ground_state": {"method": "r²SCAN", "program": "dft", "energy_above_hull_meV_per_atom": 25, "magnetic_order": "none"}, "notes_on_the_results": {"notes": ["By Löwdin's projections, O12's p orbital along the axis of Vzz holds 1.58 electrons, and the two across it 1.68 each on average; O4's p orbital along the axis of Vzz holds 1.71 electrons, and the two across it 1.65 each on average; O5's p orbital along the axis of Vzz holds 1.72 electrons, and the two across it 1.66 each on average. These counts move charge from anions to cations, so they compare only between sites with like neighbours, and to about 0.03 electron. In our tests an imbalance of under 0.2 electron followed the gradient poorly.", "Where the asymmetry is near 1, Vzz's sign and axis say little.", "The remaining notes are on the crystal's structure and ground state.", "The crystal's relaxation moved far from the starting structure.", "The crystal lies 25 meV per atom above another structure of this formula, one from the Materials Project in space group P2/c."]}, "run_times": {"this_property": ["r²SCAN single point with electric field gradients (72 atoms, 48 k-points): 1.9 min on 16 vCPUs (Intel Xeon).", "r²SCAN single point (72 atoms, 48 k-points): 2.4 min on 16 vCPUs (Intel Xeon).", "Together these used 70 vCPU-minutes."]}}